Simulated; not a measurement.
{"formula": "ScZnAl2", "space_group": "Cmcm", "property": "optical response and colour of a metal", "method": {"name": "r²SCAN", "program": "dft", "known_error": "In our tests on 21 metals, its reflectance near 633 nm missed the measured one by 4 percentage points in the median, but by 19 to 28 in copper, TiN and AuAl₂, and in an earlier test by 38 in VN."}, "notes": ["The spectrum is that of independent particles, without local fields or spin–orbit coupling. The free electrons' damping isn't calculated, but taken as 0.1 eV. The transitions between bands are smeared by 0.1 eV, and their lifetimes, which would smooth peaks and dips, are left out.", "A reflectance is a flat surface's at normal incidence, and the colour is that of its mirror reflection in daylight. They and ε are means over polarisations. The film is free-standing and has that mean ε, and the sunlight is AM1.5G. The sphere is far smaller than the wavelength, and a value for a range is a mean over photon energy.", "The lowest plasmon is taken as the first energy at which ε₁ rises through zero with an ε₂ under 2, or under 5 if that zero is sharp. The strongest peak of energy loss can lie far higher. Over 8 eV ε₁ often grazes zero, so the plasmon can be many eV wide, and another zero could have counted. Its energy hasn't been tested against measurement."], "caution": "The crystal's structure or ground state is in some doubt; see the notes after the results.", "values": {"unscreened_plasma_energy_of_free_electrons_eV": 4.82, "polarisation_of_plasmon_and_onset": "none, as they are those of the mean ε", "lowest_plasmon_eV": 14.9, "interband_onset_eV": null, "reflectance_percent": {"450 nm": 54, "550 nm": 60, "633 nm": 60, "650 nm": 60}, "permittivity_at_633_nm": {"ε1": -2.0, "ε2": 28}, "interband_ε2": {"0.5 eV": 46, "0.75 eV": 37, "1 eV": 32, "1.25 eV": 31, "1.5 eV": 28, "2 eV": 27, "3 eV": 18, "5 eV": 11}, "plasmonic_quality_−ε1/ε2_at_633_nm": 0.07, "colour_CIELAB": {"L*": 81, "a*": -1, "b*": 5, "C*": 5}, "sunlight_absorbed_by_an_opaque_piece_percent": 39, "daylight_through_a_10_nm_film_percent": 19, "width_of_hyperbolic_range_eV": 0.0, "absorption_of_a_small_sphere_in_water_um2_per_um3": {"400 to 700 nm": 13, "700 to 1350 nm": 4.6}, "mean_interband_ε2_from_800_to_2500_nm": 34}, "structure": {"cell": {"a": 5.858, "b": 9.917, "c": 4.632}, "sites": [["Sc", "4c", 0, 0.1652, 0.25], ["Zn", "4c", 0, 0.6647, 0.25], ["Al", "8g", 0.2341, 0.4205, 0.25]], "relaxed_in": "r²SCAN", "starting_structure": "a calculated one from the Open Quantum Materials Database"}, "ground_state": {"method": "r²SCAN", "program": "dft", "energy_above_hull_meV_per_atom": 49, "magnetic_order": "none"}, "notes_on_the_results": {"notes": ["The free electrons' plasma energy is 4.82 eV (4.9 along a, 4.8 along b and 4.8 along c). The mean ε₁ first rises through zero at 1.38 eV, but with an ε₂ of 29 that is too damped to count as a plasmon. The lowest zero that is sharp, or has little loss, is the plasmon at 14.90 eV.", "The mean ε₂ of the transitions between bands is already over 1 at 0.3 eV, the lowest energy that is looked at, so no onset is given. A clear window, in which it stays under 1 just above the plasmon, is looked for only where the plasmon lies under 5 eV.", "At 633 nm, depending on the polarisation, it reflects 61% along a, 62% along b and 57% along c, a contrast of 4 points by the unrounded values.", "The absorption of a small sphere of it in water has no strong, clear peak between 0.5 and 5 eV, but rises to 45 μm² per μm³ by 5 eV. The sphere's plasmon needs ε₁ near −3.5 and a small ε₂.", "From 0.95 eV to 1.91 eV, ε₁ is negative for one polarisation and positive for another, and that is the widest of several such stretches. But to count as hyperbolic it has to be larger in size than ε₂ in both, and no such range is 0.05 eV wide. Within that stretch it comes nearest at 1.48 eV, where ε is 5.3 + 33i along a, 4.7 + 30i along b and −4.7 + 24i along c.", "The remaining notes are on the crystal's structure and ground state.", "Another structure of this formula, one from Alexandria in space group P4/mmm, lies 46 meV per atom below the crystal."]}, "run_times": {"this_property": ["r²SCAN single point with independent-particle optics (8 atoms, 504 k-points, 252-point k-mesh for the optics, 82 bands, k·p interpolation between the k-points): 50 s on 4 vCPUs (Intel Xeon)."]}}